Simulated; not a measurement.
{"title": "On fluorinated α-Al₂O₃(0001), with 15.3 F per nm², AlCl(CH₃)₂ hands one CH₃ to one Al atom that has 2 already, and leaves with one of the surface's halogen atoms", "sort": "barrier of a ligand exchange", "process": "A model of a step in thermal atomic layer etching. Materials and reagents are varied systematically, so this pair needn't be a known or workable etch.", "equation": "F* + AlCl(CH₃)₂ → CH₃* + AlFCl(CH₃)", "notation": "A star marks what is bound to the surface. Each gas is the one written molecule, though some would condense or form dimers, as those of Al and Ga do strongly.", "surface": "fluorinated α-Al₂O₃(0001), with 15.3 F per nm². The reacting atom is one of the top Al atoms, chosen for its bonds to F. Before any exchange it has 3 O and 3 F as neighbours, of which no F is terminal. Only paths that hand the ligand to that atom were searched. It already carries 2 CH₃ in place of as many of the surface's F, in the lowest form that a search with the potential and DFT's relaxations found.", "series": [{"series": "On fluorides and fluorinated surfaces, AlCl(CH₃)₂ hands one CH₃ to a metal atom that has 2 already, and leaves with one of the surface's halogen atoms", "what_changes": "the surface", "here": "fluorinated α-Al₂O₃(0001), with 15.3 F per nm²"}, {"series": "On fluorinated α-Al₂O₃(0001), with 15.3 F per nm², AlCl(CH₃)₂ hands one CH₃ after another to one Al atom", "what_changes": "the number that the atom has already", "here": 2}], "method": {"slab": "The slab was cut from the bulk crystal, with 4 Al–O₃–Al layers, of which the lowest is held. Each outer Al and its three O were replaced by three F. Its back has the same ending, which is held too. For this record DFT relaxed all but the 28 held atoms of the slab's 132 (Al₄₂C₂H₆O₄₂F₄₀), in a periodic cell of 12.58 by 12.58 Å at 120° (1.37 nm²) that is 25 Å high.", "dft": "Plane-wave PAW DFT, with a cutoff of 570 eV (around which the plane waves fade out), the Γ point alone, Gaussian smearing of 0.02 eV and a dipole correction. Each gas is one molecule in a box, at the same cutoff. Structures were converged on r²SCAN+rVV10's own forces, to 0.03 eV/Å unless a doubt says otherwise, by our optimiser, in which a learned potential only chooses the next point. Each energy is then a single point with a search for lower electronic states, magnetic ones included. The values in HSE06-D3(BJ), rev-vdW-DF2, RPBE and ωB97M-V are such single points on r²SCAN+rVV10's structures, and not those methods' own minima or saddles. RPBE has no dispersion term, so can put a state that dispersion binds, as it does a large adsorbed molecule, far too high.", "search": "Paths were searched with the potential PET-MAD (PET-MAD-S 1.6, learned from r²SCAN without spin), with D3(BJ) added. From 32 choices of reacting atoms it relaxed 216 poses with the bonds half made, tried to climb from 44 of them to saddles, and drove the bonds from 52 other starts, and found 7 paths, repeats included. The choices were of these sorts: Al goes to a bridging F of the same Al atom; Al goes to a bridging F that isn't bonded to that Al atom. 7 of the lowest paths were then tried in DFT. The record gives one that runs downhill from the gas if there is one, and otherwise the lowest, preferring those without side reactions. Each saddle has a negative curvature in DFT, and was followed down on both sides. A lower path, or another reaction altogether, may exist. Any barrier between the gas and the path's start wasn't searched for in DFT. Where a path's products lie above its saddle, it was ranked mostly by their energy in the potential.", "zero_point_terms": "They are harmonic, from the vibrations of 15 atoms at and around the reacting bonds, with all the others held. None is given for a value whose free molecule isn't wholly among those atoms.", "warnings": "The optimiser's points go through the program's interface for dynamics, which can warn of a trajectory's energy whenever the search jumps to an unrelated structure. A real change of electronic state at a given structure shows against its single point, and is then listed as a doubt."}, "known_errors": ["This sort missed our check against the temperatures at which chlorosilanes begin to exchange Cl for F on fluoride powders, which tests only an order. Over 14 cases, the path's highest point over the free reagent in r²SCAN+rVV10 put 16 of 22 like pairs (73%) in the measured order, where the mark was 75% and chance gives 50%. No other reagent or sort of surface was tested. Si(CH₃)₄, which doesn't react, lay above SiCl₄ on 5 of the 5 fluorides that have both values, where the mark was 5 of 6. No single step's measured barrier was found.", "A search with twice the effort and another seed led DFT to a highest saddle or a product over 0.1 eV lower in 8 of 28 repeated cases (by up to 1.19 eV), and to another sort of outcome in 3. On bare oxides alone, it found a lower one in 4 of 7. A finer k-mesh changed 14 cases' energies by 0.003 eV on average (0.4% of their mean size), and by at most 0.01.", "Molecules and crystals passed our check of the changes between like cases, against measured or tabulated enthalpies, which include the vibrations that these energies lack. r²SCAN+rVV10's mean errors, with their shares of the enthalpies' mean size, were 0.17 eV (5%) for 19 sublimations of halides, 0.10 eV (9%) for 13 gaseous dimers and adducts, 0.31 eV (33%) for 9 gas reactions that each exchange two to four F for Cl (half of it from InF₃ alone) and 0.33 eV (35%) for 4 reactions that form gaseous acetylacetonates. In the first two groups its values mostly lie above the enthalpies. On r²SCAN+rVV10's structures the four shares were 4, 8, 50 and 52% in HSE06-D3(BJ); 11, 10, 39 and 46% in rev-vdW-DF2; 43, 42, 41 and 53% in RPBE; 4, 5, 35 and 24% in ωB97M-V.", "Energies are electronic ones, extrapolated to no smearing, with no zero-point, thermal or entropy terms and no spin–orbit coupling. They hold for this slab and coverage, and the slab's size wasn't varied for this case.", "No deeper bound state was searched for in this case."], "doubts": ["Its metal atoms are sixfold, under a closed layer of bridging F, so it's probably far less reactive than a rough fluorinated surface.", "Some of these results are doubtful; see the notes after them."], "reacting_bonds": {"site_and_mechanism": "Al goes to a bridging F of the same Al atom", "bonds_to_form": ["C135–Al104", "Al133–F113"], "bonds_to_break": ["Al133–C135"], "bonds_free_to_break_or_stay": ["F113–Al104"]}, "outcome": "Two saddles were found on the path. The step's largest rise is from the adsorbed complex to the products apart.", "values": [{"quantity": "barrier, with further reactions", "definition": "The energy of saddle 2 less that of the adsorbed complex. It's the path's largest rise from a minimum to a later saddle. The path itself starts 0.68 eV above the latter, and no barrier between those two was calculated. Another of the path's saddles or minima, which is less sure or has reacted further, would give 0.98 eV in RPBE. It isn't that of the equation as written, since other bonds have changed too (in saddle 2, Al92–C125 and Al96–C129 parted).", "eV": {"r²SCAN+rVV10": 1.13, "HSE06-D3(BJ)": 1.22, "rev-vdW-DF2": 0.88, "RPBE": 0.14, "ωB97M-V": 1.1}, "agreement": "The slab's 4 methods with dispersion span 0.34 eV, or 30% of r²SCAN+rVV10's value.", "zero_point_term_to_add_eV": {"r²SCAN+rVV10": -0.01}}, {"quantity": "saddle's energy from the gas, with further reactions", "definition": "The energy of saddle 2 less that of the reactants apart. It's negative where the saddle lies below the gas's level. Another of the path's saddles or minima, which is less sure or has reacted further, would give 0.60 eV in RPBE. It isn't that of the equation as written, since other bonds have changed too (in saddle 2, Al92–C125 and Al96–C129 parted).", "eV": {"r²SCAN+rVV10": 0.67, "HSE06-D3(BJ)": 0.64, "rev-vdW-DF2": 0.46, "RPBE": 0.35, "ωB97M-V": 0.6}, "agreement": "The slab's 4 methods with dispersion agree on the sign, and span 0.21 eV, or 31% of r²SCAN+rVV10's value. RPBE, without dispersion, has the same sign as r²SCAN+rVV10."}, {"quantity": "reverse barrier, with further reactions", "definition": "The energy of saddle 1 less that of intermediate 1. It's the largest such rise on the way back from the path's end. It isn't that of the equation as written, since other bonds have changed too (in saddle 1, Al92–C125 and Al96–C129 parted; in intermediate 1, Al92–C125 and Al96–C129 parted).", "eV": {"r²SCAN+rVV10": 0.25, "HSE06-D3(BJ)": 0.35, "rev-vdW-DF2": 0.41, "RPBE": 1.22, "ωB97M-V": 0.19}, "agreement": "The slab's 4 methods with dispersion span 0.22 eV, or 88% of r²SCAN+rVV10's value.", "zero_point_term_to_add_eV": {"r²SCAN+rVV10": -0.01}}, {"quantity": "largest rise, with further reactions", "definition": "Each method's own largest rise from one state to a later one, between the reactants and the products, among the states that it calculated. In r²SCAN+rVV10 it's from the adsorbed complex to the products apart. It isn't that of the equation as written, since other bonds have changed too (in the surface after the step, Al92–C125 parted).", "eV": {"r²SCAN+rVV10": 2.24, "HSE06-D3(BJ)": 2.27, "rev-vdW-DF2": 1.7, "RPBE": 0.98, "ωB97M-V": 2.16}, "agreement": "The slab's 4 methods with dispersion span 0.57 eV, or 25% of r²SCAN+rVV10's value."}, {"quantity": "adsorption energy", "definition": "The energy of the adsorbed complex less that of the reactants apart. It's negative where the gas binds, before it reacts. Only places near the reacting sites were searched.", "eV": {"r²SCAN+rVV10": -0.46, "HSE06-D3(BJ)": -0.58, "rev-vdW-DF2": -0.41, "RPBE": 0.21, "ωB97M-V": -0.5}, "agreement": "The slab's 4 methods with dispersion agree on the sign, and span 0.17 eV, or 37% of r²SCAN+rVV10's value. RPBE, without dispersion, has the opposite sign to r²SCAN+rVV10."}, {"quantity": "reaction energy, with further reactions", "definition": "The energy of the products apart less that of the reactants apart. It's negative where the step releases energy. The surface after was relaxed from this path's end, and may not be in its lowest form. It isn't that of the equation as written, since other bonds have changed too (in the surface after the step, Al92–C125 parted).", "eV": {"r²SCAN+rVV10": 1.77, "HSE06-D3(BJ)": 1.69, "rev-vdW-DF2": 1.28, "RPBE": 0.32, "ωB97M-V": 1.66}, "agreement": "The slab's 4 methods with dispersion agree on the sign, and span 0.49 eV, or 28% of r²SCAN+rVV10's value. RPBE, without dispersion, has the same sign as r²SCAN+rVV10."}, {"quantity": "reaction energy before anything leaves, with further reactions", "definition": "The energy of the path's end less that of the reactants apart. It isn't that of the equation as written, since other bonds have changed too (in the path's end, Al92–C125 parted).", "eV": {"r²SCAN+rVV10": 0.53, "HSE06-D3(BJ)": 0.44, "rev-vdW-DF2": 0.29, "RPBE": 0.08, "ωB97M-V": 0.48}, "agreement": "The slab's 4 methods with dispersion agree on the sign, and span 0.24 eV, or 45% of r²SCAN+rVV10's value. RPBE, without dispersion, has the same sign as r²SCAN+rVV10."}, {"quantity": "desorption energy of what leaves, with further reactions", "definition": "The energy of the products apart less that of the path's end. It includes the surface's relaxation afterwards, and no barrier to it was searched for. It isn't that of the equation as written, since other bonds have changed too (in the surface after the step, Al92–C125 parted; in the path's end, Al92–C125 parted).", "eV": {"r²SCAN+rVV10": 1.25, "HSE06-D3(BJ)": 1.25, "rev-vdW-DF2": 0.99, "RPBE": 0.24, "ωB97M-V": 1.18}, "agreement": "The slab's 4 methods with dispersion agree on the sign, and span 0.26 eV, or 21% of r²SCAN+rVV10's value. RPBE, without dispersion, has the same sign as r²SCAN+rVV10."}, {"quantity": "reaction energy once the surface has settled", "definition": "The same equation's energy, with the surface after in the lowest form that a separate search found for the ligand on that atom. It was relaxed by DFT, at a cutoff of 570 eV throughout, and no path to it was calculated. This record's doubts don't cover that form.", "eV": {"r²SCAN+rVV10": 1.59, "HSE06-D3(BJ)": 1.45, "ωB97M-V": 1.53}}], "notes": ["No rate is given, since the barrier or the vibrations that were calculated don't support one."], "states": {"about": "All of these are r²SCAN+rVV10's, unless a key names another method. An atom's number is its place in the cell, and a bonded neighbour is any atom within about 1.3 times the sum of the covalent radii, which at a saddle can be a mere contact. Energies count from the surface before the step, with any arriving gas far away. An imaginary wavenumber is from DFT's curvature along a direction that the optimiser's model gave, so its size is a lower limit. Stiff vibrations are the harmonic ones above 1300 cm⁻¹, of the atoms around the reacting bonds alone. A slab's gap and edges are those of the whole thin slab at its k-points, surface states and underside included, so they aren't the material's own. Where a molecule has no bound empty level, its LUMO is a state of its box. The dipole is the whole cell's, and is positive where its positive end is on top.", "in_order": [{"state": "the surface before the step", "is": "a minimum", "bonded_neighbours_Å": {"F113": "Al104 1.81, Al95 1.81"}, "bader_charges_e": {"Al104": 2.55, "F113": -0.9}, "gap_eV": {"r²SCAN+rVV10": 6.8, "HSE06-D3(BJ)": 7.54}, "band_edges_from_the_vacuum_eV": {"r²SCAN+rVV10": {"highest_filled": -8.01, "lowest_empty": -1.21}, "HSE06-D3(BJ)": {"highest_filled": -8.63, "lowest_empty": -1.09}}, "dipole_e_Å": 0.27}, {"state": "the arriving gas", "is": "a molecule of AlC₂H₆Cl", "lengths_Å": {"Al133–C135": 1.94}, "stiff_vibrations_per_cm": [1443, 1444, 3025, 3088, 3107], "bonded_neighbours_Å": {"Al133": "C139 1.94, C135 1.94, Cl134 2.11", "C135": "H136 1.09, H138 1.09, H137 1.09, Al133 1.94"}, "bader_charges_e": {"Al133": 2.36, "C135": -0.77}, "homo_lumo_gap_eV": {"r²SCAN+rVV10": 5.82, "HSE06-D3(BJ)": 6.49}}, {"state": "the adsorbed complex", "is": "a minimum off the path, the lowest that was found with the gas whole, which may lie at another site", "energy_eV": -0.46, "lengths_Å": {"Al133–C135": 1.94, "Al133–F118": 2.89, "Cl134–F110": 3.11}, "stiff_vibrations_per_cm": [1444, 1450, 3018, 3091, 3112], "bonded_neighbours_Å": {"F110": "Al99 1.76, Al95 1.84", "F118": "Al102 1.77, Al95 1.90", "Al133": "C139 1.93, C135 1.94, Cl134 2.12", "Cl134": "Al133 2.12", "C135": "H136 1.09, H138 1.09, H137 1.09, Al133 1.94"}, "bader_charges_e": {"F110": -0.9, "F118": -0.9, "Al133": 2.37, "Cl134": -0.84, "C135": -0.77, "sum over the atoms from the gas": 0.03}, "gap_eV": {"r²SCAN+rVV10": 5.41, "HSE06-D3(BJ)": 6.13}, "dipole_e_Å": 0.13}, {"state": "the path's start", "is": "a minimum", "energy_eV": 0.22, "lengths_Å": {"C135–Al104": 2.15, "Al133–F113": 3.18, "Al133–C135": 2.09, "F113–Al104": 1.79}, "other_bonds_since_the_reactants": "F118–Al133 formed, and O73–Al104, O74–Al104, O79–Al104, Al92–C125, Al95–F118 and Al96–C129 parted"}, {"state": "saddle 1", "is": "a saddle", "energy_eV": 0.58, "lengths_Å": {"C135–Al104": 2.09, "Al133–F113": 2.1, "Al133–C135": 2.15, "F113–Al104": 1.88}, "angles_deg": {"Al133–C135–Al104": 82, "F113–Al104–C135": 91, "C135–Al133–F113": 83, "Al104–F113–Al133": 88}, "imaginary_wavenumber_per_cm": 85, "stiff_vibrations_per_cm": [1303, 1429, 1451, 2945, 3041, 3108], "bonded_neighbours_Å": {"Al104": "F113 1.88, C129 1.93, C125 1.94, C135 2.09", "F113": "Al104 1.88, Al95 2.07, Al133 2.10", "Al133": "C139 1.93, C135 2.15, F113 2.10, F118 2.16, Cl134 2.12", "C135": "H137 1.09, H138 1.10, H136 1.11, Al104 2.09, Al133 2.15"}, "bader_charges_e": {"Al104": 2.42, "F113": -0.94, "Al133": 2.45, "C135": -0.91}, "gap_eV": {"r²SCAN+rVV10": 5.66, "HSE06-D3(BJ)": 6.46}, "dipole_e_Å": 0.58, "other_bonds_since_the_reactants": "F118–Al133 formed, and O73–Al104, O74–Al104, O79–Al104, Al92–C125 and Al96–C129 parted"}, {"state": "intermediate 1", "is": "a minimum", "energy_eV": 0.33, "lengths_Å": {"C135–Al104": 2.14, "Al133–F113": 1.82, "Al133–C135": 2.11, "F113–Al104": 1.84}, "stiff_vibrations_per_cm": [1437, 1445, 2974, 3016, 3101], "bonded_neighbours_Å": {"Al104": "F113 1.84, C129 1.93, C125 1.94, C135 2.14", "F113": "Al133 1.82, Al104 1.84", "Al133": "F113 1.82, C139 1.93, C135 2.11, Cl134 2.11", "C135": "H137 1.09, H138 1.10, H136 1.10, Al133 2.11, Al104 2.14"}, "bader_charges_e": {"Al104": 2.42, "F113": -0.94, "Al133": 2.46, "C135": -0.91}, "gap_eV": {"r²SCAN+rVV10": 5.31, "HSE06-D3(BJ)": 6.18}, "dipole_e_Å": 0.62, "other_bonds_since_the_reactants": "O73–Al104, O74–Al104, O79–Al104, Al92–C125, Al95–F113 and Al96–C129 parted"}, {"state": "saddle 2", "is": "a saddle", "energy_eV": 0.67, "lengths_Å": {"C135–Al104": 1.99, "Al133–F113": 1.77, "Al133–C135": 2.79, "F113–Al104": 1.94}, "angles_deg": {"Al133–C135–Al104": 75, "F113–Al104–C135": 94, "C135–Al133–F113": 74, "Al104–F113–Al133": 107}, "imaginary_wavenumber_per_cm": 117, "stiff_vibrations_per_cm": [1436, 1453, 2980, 3036, 3097], "bonded_neighbours_Å": {"Al104": "F113 1.94, C125 1.95, C129 1.96, C135 1.99", "F113": "Al133 1.77, Al104 1.94", "Al133": "F113 1.77, F118 2.09, C139 1.92, Cl134 2.09", "C135": "H137 1.09, H138 1.10, H136 1.10, Al104 1.99"}, "bader_charges_e": {"Al104": 2.42, "F113": -0.94, "Al133": 2.47, "C135": -0.78}, "gap_eV": {"r²SCAN+rVV10": 4.88, "HSE06-D3(BJ)": 5.67}, "dipole_e_Å": 0.2, "other_bonds_since_the_reactants": "F118–Al133 formed, and O73–Al104, O74–Al104, O79–Al104, Al92–C125, Al95–F113 and Al96–C129 parted"}, {"state": "the path's end", "is": "a minimum", "energy_eV": 0.53, "lengths_Å": {"C135–Al104": 1.95, "Al133–F113": 1.75, "Al133–C135": 4.11, "F113–Al104": 1.91}, "stiff_vibrations_per_cm": [1447, 1452, 3011, 3072, 3077], "bonded_neighbours_Å": {"Al104": "F113 1.91, C125 1.95, C135 1.95, C129 2.04", "F113": "Al133 1.75, Al104 1.91", "Al133": "F113 1.75, F118 1.90, C139 1.92, Cl134 2.09", "C135": "H137 1.09, H138 1.09, H136 1.10, Al104 1.95"}, "bader_charges_e": {"Al104": 2.42, "F113": -0.93, "Al133": 2.49, "C135": -0.74}, "gap_eV": {"r²SCAN+rVV10": 4.52, "HSE06-D3(BJ)": 5.39}, "dipole_e_Å": 0.01, "other_bonds_since_the_reactants": "F118–Al133 formed, and O73–Al104, O74–Al104, O79–Al104, Al92–C125, Al95–F113 and Al95–F118 parted"}, {"state": "the surface after the step", "is": "a minimum", "lengths_Å": {"C135–Al104": 1.95}, "stiff_vibrations_per_cm": [1447, 1448, 3008, 3068, 3107], "bonded_neighbours_Å": {"Al104": "C135 1.95, C125 1.95, C129 2.00, F114 2.14", "C135": "H137 1.09, H138 1.10, H136 1.10, Al104 1.95"}, "bader_charges_e": {"Al104": 2.39, "C135": -0.75}, "gap_eV": {"r²SCAN+rVV10": 4.98, "HSE06-D3(BJ)": 5.78}, "band_edges_from_the_vacuum_eV": {"r²SCAN+rVV10": {"highest_filled": -6.68, "lowest_empty": -1.7}, "HSE06-D3(BJ)": {"highest_filled": -7.29, "lowest_empty": -1.51}}, "dipole_e_Å": 0.26, "other_bonds_since_the_reactants": "Al104–F114 formed, and O73–Al104, O74–Al104, O79–Al104, Al92–C125 and Al96–C129 parted"}, {"state": "the leaving gas", "is": "a molecule of AlCH₃ClF", "lengths_Å": {"Al133–F113": 1.64}, "bonded_neighbours_Å": {"F113": "Al133 1.64", "Al133": "F113 1.64, C139 1.92, Cl134 2.09"}, "bader_charges_e": {"F113": -0.89, "Al133": 2.44}, "homo_lumo_gap_eV": {"r²SCAN+rVV10": 6.89, "HSE06-D3(BJ)": 7.41}}]}, "structures": {"about": "Positions in Å of the reacting groups and the atoms that hold them, with the vacuum along +z. The minima and saddles are r²SCAN+rVV10's. The slab is periodic in its plane, so two bonded atoms may be printed a cell apart.", "the path's start": "Al95 2.51 0.54 11.05; Al104 0.85 0.02 13.99; F113 1.63 -0.30 12.41; F118 4.12 -0.28 12.70; C125 0.74 1.86 14.61; C129 -0.86 -0.92 13.88; Al133 3.95 -0.22 14.57; Cl134 5.37 -1.67 15.19; C135 2.20 -1.17 15.17; H136 1.28 -0.95 15.74; H137 2.06 -2.16 14.72; H138 2.85 -1.36 16.03; C139 4.31 1.59 15.15; H140 3.78 2.38 14.62; H141 4.08 1.69 16.21; H142 5.38 1.78 15.03", "saddle 2": "Al95 2.64 0.58 10.97; Al104 0.20 0.15 14.57; F113 1.69 -0.24 13.40; F118 3.91 -0.15 12.44; C125 0.01 2.09 14.66; C129 -1.11 -0.93 13.58; Al133 3.16 -0.11 14.39; Cl134 4.10 -1.86 15.06; C135 1.08 -0.66 16.16; H136 0.30 -0.46 16.92; H137 1.21 -1.74 16.14; H138 1.97 -0.24 16.62; C139 3.68 1.61 15.06; H140 2.94 2.39 14.86; H141 3.82 1.56 16.15; H142 4.63 1.93 14.63", "the path's end": "Al95 2.63 0.59 10.87; Al104 0.00 0.02 14.58; F113 1.79 -0.31 13.97; F118 3.94 -0.22 12.55; C125 -0.04 1.97 14.61; C129 -0.88 -0.91 12.99; Al133 3.47 -0.06 14.38; Cl134 4.27 -1.80 15.22; C135 -0.07 -1.02 16.23; H136 -1.10 -1.19 16.56; H137 0.39 -2.01 16.13; H138 0.43 -0.51 17.06; C139 3.89 1.68 15.09; H140 3.23 2.47 14.72; H141 3.79 1.66 16.18; H142 4.92 1.96 14.87"}, "notes_on_the_results": {"doubts": ["The path's start lies 0.68 eV above the adsorbed complex. No path up to it was converged, so a higher saddle may lie there.", "By the path's start, Al92–C125 and Al96–C129 parted too. The equation doesn't show that, and the energies include it.", "Another proposed path, which might be lower, came to nothing in DFT. The path has a hump, beyond which no minimum was found.", "By the surface after the step, Al104 has lost 3 further bonds and risen 2.6 Å. So this path also pulls that atom from its site, and says little about the step at a more open one.", "By saddle 2, Al92–C125 parted too. The equation doesn't show that, so the barrier may be partly another reaction's."]}, "run_times": ["search for low forms with the learned potential PET-MAD and D3(BJ), 7 runs (122 to 135 atoms): 1,167 to 3,871 s each on 16 vCPUs (AMD EPYC, Intel Xeon).", "r²SCAN+rVV10 relaxation, with the learned potential PET-MAD choosing the steps, 14 runs (126 to 142 atoms): 31 to 342 s each on 16 vCPUs (AMD EPYC, AMD EPYC 9755, Intel Xeon).", "r²SCAN+rVV10 single point, with a search for lower electronic states, 19 runs (126 to 142 atoms): 44 to 178 s each on 16 vCPUs (AMD EPYC, AMD EPYC 9755, Intel Xeon, Intel Xeon 6975P-C, Intel Xeon Platinum 8259CL).", "search for a molecule's low forms with the learned potential OrbMol-v2, 2 runs (7 to 10 atoms): 16 to 21 s each on 8 vCPUs (AMD EPYC).", "search for the step's paths with the learned potential PET-MAD and D3(BJ) (142 atoms): 22,589 s on 16 vCPUs (AMD EPYC).", "r²SCAN+rVV10 relaxation of a molecule in the DFT code, with the learned potential PET-MAD choosing the steps, 3 runs (7 to 10 atoms): 19 to 36 s each on 8 vCPUs (AMD EPYC).", "r²SCAN+rVV10 single point of a molecule in the DFT code, with a search for lower electronic states, 5 runs (7 to 10 atoms): 25 to 60 s each on 8 vCPUs (AMD EPYC, Intel Xeon).", "r²SCAN+rVV10 search for saddles and their ends in the DFT code, with the learned potential PET-MAD choosing the steps (142 atoms): 4,022 s on 16 vCPUs (Intel Xeon).", "rev-vdW-DF2 single point of a molecule in the DFT code, with a search for lower electronic states, 4 runs (7 to 10 atoms): 18 to 48 s each on 8 vCPUs (AMD EPYC, Intel Xeon).", "RPBE single point of a molecule in the DFT code, with a search for lower electronic states, 4 runs (7 to 10 atoms): 11 to 28 s each on 8 vCPUs (AMD EPYC, Intel Xeon).", "HSE06-D3(BJ) single point of a molecule in the DFT code, with a search for lower electronic states, 4 runs (7 to 10 atoms): 32 to 55 s each on 8 vCPUs (AMD EPYC, Intel Xeon).", "ωB97M-V single point of a molecule in the DFT code, with a search for lower electronic states, 2 runs (7 to 10 atoms): 50 to 151 s each on 8 vCPUs (AMD EPYC, Intel Xeon).", "rev-vdW-DF2 single point, with a search for lower electronic states, 5 runs (126 to 142 atoms): 33 to 192 s each on 16 vCPUs (AMD EPYC, AMD EPYC 9755, Intel Xeon).", "RPBE single point, with a search for lower electronic states, 5 runs (126 to 142 atoms): 27 to 70 s each on 16 vCPUs (AMD EPYC, AMD EPYC 9755, Intel Xeon).", "HSE06-D3(BJ) single point, with a search for lower electronic states, 3 runs (132 to 142 atoms): 15 to 16 s each on one H100.", "ωB97M-V single point, with a search for lower electronic states, 3 runs (132 to 142 atoms): 27 to 35 s each on one H100.", "rev-vdW-DF2 single points on 5 structures in the DFT code, with a search for lower electronic states (142 atoms): 335 s on 16 vCPUs (Intel Xeon).", "RPBE single points on 5 structures in the DFT code, with a search for lower electronic states (142 atoms): 233 s on 16 vCPUs (AMD EPYC).", "HSE06-D3(BJ) single points on 5 structures in the DFT code, with a search for lower electronic states (142 atoms): 134 s on one H100.", "ωB97M-V single points on 5 structures in the DFT code, with a search for lower electronic states (142 atoms): 154 s on one H100.", "r²SCAN+rVV10 force constants by finite differences in the DFT code, 7 runs (132 to 142 atoms): 678 to 2,531 s each on 16 vCPUs (AMD EPYC, Intel Xeon).", "r²SCAN+rVV10 force constants by finite differences in the DFT code, 2 runs (7 to 10 atoms): 212 to 255 s each on 8 vCPUs (AMD EPYC, Intel Xeon).", "search for low forms with the learned potential PET-MAD and D3(BJ) (126 atoms): 1,660 s on 32 vCPUs (Intel Xeon).", "HSE06-D3(BJ) single point, with a search for lower electronic states, 2 runs (126 to 132 atoms): 12 to 15 s each on one H200.", "ωB97M-V single point, with a search for lower electronic states, 2 runs (126 to 132 atoms): 24 to 25 s each on one H200.", "r²SCAN+rVV10 relaxation of a molecule in the DFT code, with the learned potential OrbMol-v2 choosing the steps, 2 runs (7 to 10 atoms): 19 to 20 s each on 16 vCPUs (AMD EPYC).", "a run of the DFT code that needed more memory, 2 runs (7 to 10 atoms): 33 to 47 s each on 8 vCPUs (AMD EPYC).", "ωB97M-V single point of a molecule in the DFT code, with a search for lower electronic states, 2 runs (7 to 10 atoms): 16 to 17 s each on one H200."]}